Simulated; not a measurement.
{"material": "amorphous SiO₂/largely crystalline HfO₂ with an oxide layer of 75% Al and 25% Nb", "family": "dipole layers between amorphous silica and largely crystalline hafnia", "design": {"dopant": "Nb", "codopant": "Al", "share": 75}, "added_cations_1e14_per_cm2": {"Al": 5.44, "Nb": 1.81}, "method": "Learned potentials made this structure. NEP89 quenched the two films, and PET-MAD relaxed them, and then, with every mass set to 25 u, melted the middle of the stack at 5000 K, held it at 3200 K for 4.5 ps, cooled it to 1400 K in 9 ps and then to 100 K, and relaxed it. r²SCAN at 500 eV (PAW, Γ point, dipole correction) then relaxed it for up to 12 steps, towards 0.12 eV/Å. Atoms tagged 0 stayed where the potentials put them, and those tagged 2 moved as one body. The undoped stacks' and crystalline oxides' values were calculated beforehand in the DFT code, with the same PAW files. A threshold shift is the vacuum step of a blank, which is the same stack with a layer of HfO₂, less this stack's.", "check_against_measurements": "This method missed its check: for six elements, differences between mean shifts were 0.32 V off, where 0.25 was allowed and predicting no change gives 0.44. That supports a large change's direction, and not its size. The other quantities are unchecked. Measured with Al alone, in other stacks: +40 mV for each 10¹⁴/cm² (Suarez-Segovia et al., IEEE Electron Device Letters), and +0.12 V for 0.56 nm of its oxide (Zheng et al., IEEE Transactions on Electron Devices, 2022). No measured shift was compared for Nb.", "limits": "There is no silicon channel, gate metal or fixed charge, and the layer was put at the interface by hand. The potentials have no explicit long-range electrostatics. PET-MAD's energies favour large dipoles more than r²SCAN's do, so it probably exaggerates differences between layers. The slab's free faces can set its gap. The melt's height is fixed by an assumed volume for each oxide, which the added thickness mostly repeats.", "note": "This is one small glass. Its step scatters from glass to glass by 0.6 to 1.2 V, depending on the layer, so only the mean of many is a prediction. A state's shares are as the DFT code divides it among the atoms, and another division would give other shares.", "zero_of_the_shifts": "The blank only adds HfO₂ to HfO₂, which should shift nothing, yet its vacuum step lies 0.26 ± 0.05 V from that of the stack with no layer, for an unknown cause. So the zero of these shifts is unsure by about that much, and those from the blank were mostly more negative than the measured ones.", "threshold_shift_of_all_cells_V": {"mean": 0.291, "standard_error": 0.074, "cells": 128, "mean_from_the_stack_with_no_layer": 0.556}, "r2SCAN": {"vacuum_step_hafnia_less_silica_eV": -2.525, "slab_gap_eV": 3.367, "highest_filled_state_shares": {"Si": 0.02, "O": 0.96, "Hf": 0.01, "Al": 0.01, "Nb": 0.0}, "lowest_empty_state_shares": {"Si": 0.0, "O": 0.39, "Hf": 0.61, "Al": 0.0, "Nb": 0.0}, "threshold_shift_V": 0.684, "largest_force_left_eV_per_angstrom": 0.097, "dopants": {"Al": {"effective_coordination_number": 4.37, "oxygen_bond_angstrom": 1.804, "share_of_its_oxygens_on_Si": 0.41, "share_of_its_oxygens_on_Hf": 0.59}, "Nb": {"effective_coordination_number": 4.39, "oxygen_bond_angstrom": 1.91, "share_of_its_oxygens_on_Si": 0.1, "share_of_its_oxygens_on_Hf": 0.7}}, "Si_O_Si_bridges": 41, "oxygens_on_one_Si": 14, "O_O_bonds": 0}, "structure_from_the_learned_potentials": {"cell_angstrom": [10.5, 10.5, 29.0], "elements": "Si O O O O Si Si O O O Si O Si O O Si Si O Si Si O O O O O O O Si O O Si O O O O O O O Si O Si Si O O Si O Si O O O O Si O O O O Si O O O Si O O Si O O Si O O Si Si Si O O O O Hf O O Hf Hf O O O O O Hf O O O O O Hf O O O Hf O O O O O O Hf O O Hf Hf Hf O O O O O Hf O O Hf Hf Hf O O Hf O O Hf O O O O Hf Hf O O Hf O Hf O Hf Hf O Hf Hf O Al O O O Al Al O O Al O Al O O O Nb O O O O O Nb Al", "tags": "1111101001001000110101010100110100111100100110101001001000011110010110111121112112111211121211222122111121221212211111122222212121221122221222221111111111111111111111", "positions_angstrom": [[7.094, 4.22, 17.421], [5.272, 6.184, 14.556], [2.226, 8.793, 11.599], [7.569, 9.704, 12.147], [7.187, 4.131, 15.757], [1.683, 9.349, 6.001], [9.163, 6.922, 9.69], [3.358, 4.165, 8.597], [4.925, 0.256, 5.759], [9.23, 6.034, 11.054], [9.61, 0.079, 6.186], [5.833, 0.377, 8.226], [2.964, 2.006, 11.454], [0.012, 7.313, 8.878], [5.95, 8.423, 5.429], [5.747, 9.278, 8.496], [7.962, 2.338, 10.209], [2.825, 5.221, 12.922], [7.364, 8.308, 6.274], [5.867, 2.16, 12.357], [2.105, 6.207, 7.845], [8.758, 2.903, 14.023], [8.967, 1.576, 6.008], [10.256, 9.94, 11.979], [4.511, 8.769, 7.55], [5.475, 8.594, 9.929], [7.072, 8.589, 7.857], [4.584, 9.181, 5.956], [9.017, 1.686, 11.263], [2.073, 0.779, 11.999], [1.116, 0.447, 8.306], [4.26, 2.253, 12.344], [8.209, 4.13, 6.698], [3.106, 8.949, 5.278], [6.338, 3.507, 13.144], [4.354, 7.295, 11.93], [6.466, 1.85, 10.869], [4.693, 9.808, 12.363], [8.014, 2.541, 6.93], [8.266, 6.064, 8.598], [7.547, 3.942, 14.166], [0.682, 6.831, 7.473], [0.907, 7.991, 6.395], [8.755, 8.386, 10.301], [6.202, 9.911, 13.015], [1.533, 2.036, 8.291], [8.927, 8.882, 11.828], [8.243, 2.182, 8.502], [1.907, 3.215, 11.532], [2.145, 10.183, 7.313], [6.48, 2.259, 6.522], [1.274, 10.059, 11.324], [10.131, 0.107, 7.743], [10.202, 5.732, 6.817], [6.329, 0.98, 13.392], [7.892, 6.78, 6.104], [8.597, 5.654, 7.048], [3.987, 2.076, 7.331], [8.492, 9.428, 5.866], [1.651, 5.48, 10.408], [5.106, 7.083, 10.502], [4.003, 6.357, 9.58], [7.822, 3.901, 10.394], [5.31, 1.259, 6.963], [0.48, 10.253, 5.307], [3.47, 1.855, 9.926], [3.064, 2.584, 8.529], [1.157, 10.304, 9.761], [6.193, 8.798, 14.169], [2.675, 5.5, 9.164], [3.582, 8.614, 12.493], [1.722, 4.768, 11.852], [9.264, 7.832, 12.96], [0.162, 3.648, 16.126], [2.022, 9.369, 21.908], [10.175, 6.112, 14.908], [6.99, 9.604, 18.459], [6.051, 9.186, 16.772], [9.02, 9.369, 21.907], [4.01, 9.418, 17.578], [0.735, 9.241, 18.157], [3.772, 9.043, 23.721], [5.226, 0.392, 18.452], [1.751, 5.563, 17.864], [2.438, 10.376, 18.787], [2.017, 1.397, 21.707], [0.087, 4.247, 17.975], [0.253, 5.382, 20.062], [5.141, 8.422, 19.077], [5.521, 4.118, 21.907], [8.528, 3.66, 18.122], [9.022, 4.121, 21.91], [5.707, 6.563, 19.493], [0.817, 7.908, 16.557], [3.77, 1.35, 23.661], [0.27, 6.602, 23.671], [3.772, 10.482, 22.19], [2.51, 8.015, 18.332], [7.271, 6.601, 23.666], [2.022, 4.121, 21.905], [0.043, 0.245, 19.847], [7.256, 0.568, 20.079], [8.257, 0.704, 17.797], [5.488, 1.94, 19.559], [0.273, 3.791, 23.72], [7.564, 8.014, 19.518], [5.52, 7.897, 23.297], [0.27, 10.484, 22.191], [1.184, 4.584, 14.734], [7.269, 3.792, 23.722], [0.117, 2.814, 19.486], [0.27, 9.045, 23.72], [9.018, 1.398, 21.71], [3.657, 2.361, 19.922], [1.943, 6.539, 19.611], [3.837, 5.779, 20.0], [0.632, 1.288, 14.344], [9.053, 1.55, 19.469], [9.046, 6.694, 19.597], [9.02, 7.898, 23.297], [9.022, 6.649, 21.713], [3.772, 6.601, 23.669], [5.52, 2.646, 23.296], [5.518, 1.396, 21.71], [0.27, 1.351, 23.663], [1.881, 1.67, 19.436], [7.269, 9.042, 23.721], [4.082, 7.658, 16.509], [5.518, 6.644, 21.713], [0.237, 7.921, 19.62], [9.021, 2.646, 23.296], [2.02, 7.898, 23.3], [9.516, 6.061, 17.73], [7.37, 5.492, 20.151], [0.271, 5.236, 22.197], [5.522, 9.368, 21.904], [3.772, 5.235, 22.195], [7.271, 1.35, 23.667], [9.436, 1.202, 13.335], [7.271, 5.233, 22.195], [2.019, 6.649, 21.716], [2.021, 2.646, 23.292], [7.272, 10.484, 22.193], [3.77, 3.792, 23.72], [9.58, 6.165, 13.206], [0.378, 4.928, 12.781], [2.491, 3.021, 14.977], [8.017, 5.264, 13.232], [2.371, 6.956, 16.729], [9.162, 10.458, 16.417], [9.12, 8.864, 17.287], [1.894, 2.498, 17.645], [3.619, 6.375, 13.997], [6.415, 6.271, 10.847], [9.596, 7.195, 16.292], [8.718, 0.077, 14.77], [6.082, 3.192, 18.204], [2.526, 5.884, 15.348], [6.068, 7.541, 15.549], [0.305, 0.399, 16.929], [6.386, 5.707, 17.733], [3.048, 0.211, 16.173], [7.827, 7.148, 15.752], [3.176, 8.087, 13.937], [1.782, 1.565, 15.884], [7.656, 5.234, 11.396]]}, "structure_after_r2SCAN": {"cell_angstrom": [10.5, 10.5, 29.0], "elements": "Si O O O O Si Si O O O Si O Si O O Si Si O Si Si O O O O O O O Si O O Si O O O O O O O Si O Si Si O O Si O Si O O O O Si O O O O Si O O O Si O O Si O O Si O O Si Si Si O O O O Hf O O Hf Hf O O O O O Hf O O O O O Hf O O O Hf O O O O O O Hf O O Hf Hf Hf O O O O O Hf O O Hf Hf Hf O O Hf O O Hf O O O O Hf Hf O O Hf O Hf O Hf Hf O Hf Hf O Al O O O Al Al O O Al O Al O O O Nb O O O O O Nb Al", "tags": "1111101001001000110101010100110100111100100110101001001000011110010110111121112112111211121211222122111121221212211111122222212121221122221222221111111111111111111111", "positions_angstrom": [[7.142, 4.466, 17.264], [5.328, 6.294, 14.418], [2.258, 8.803, 11.528], [7.566, 9.862, 12.004], [7.228, 4.283, 15.631], [1.683, 9.349, 6.001], [9.144, 6.972, 9.654], [3.358, 4.165, 8.597], [4.925, 0.256, 5.759], [9.219, 6.122, 11.043], [9.61, 0.079, 6.186], [5.833, 0.377, 8.226], [2.969, 2.023, 11.437], [0.012, 7.313, 8.878], [5.95, 8.423, 5.429], [5.747, 9.278, 8.496], [7.977, 2.374, 10.163], [2.782, 5.339, 12.774], [7.364, 8.308, 6.274], [5.856, 2.256, 12.314], [2.105, 6.207, 7.845], [8.728, 2.962, 13.91], [8.967, 1.576, 6.008], [10.273, 9.967, 11.928], [4.511, 8.769, 7.55], [5.469, 8.589, 9.931], [7.072, 8.589, 7.857], [4.584, 9.181, 5.956], [9.052, 1.69, 11.166], [2.108, 0.774, 11.986], [1.116, 0.447, 8.306], [4.249, 2.344, 12.323], [8.209, 4.13, 6.698], [3.106, 8.949, 5.278], [6.321, 3.619, 13.071], [4.389, 7.357, 11.975], [6.471, 1.954, 10.837], [4.707, 9.924, 12.216], [8.014, 2.541, 6.93], [8.266, 6.064, 8.598], [7.559, 4.039, 14.058], [0.682, 6.831, 7.473], [0.907, 7.991, 6.395], [8.721, 8.448, 10.222], [6.211, 10.023, 12.895], [1.533, 2.036, 8.291], [8.898, 8.979, 11.739], [8.243, 2.182, 8.502], [1.888, 3.213, 11.501], [2.145, 10.183, 7.313], [6.48, 2.259, 6.522], [1.293, 10.069, 11.299], [10.131, 0.107, 7.743], [10.202, 5.732, 6.817], [6.306, 1.073, 13.347], [7.892, 6.78, 6.104], [8.597, 5.654, 7.048], [3.987, 2.076, 7.331], [8.492, 9.428, 5.866], [1.561, 5.453, 10.317], [5.095, 7.097, 10.513], [3.955, 6.369, 9.652], [7.936, 3.936, 10.381], [5.31, 1.259, 6.963], [0.48, 10.253, 5.307], [3.484, 1.85, 9.918], [3.064, 2.584, 8.529], [1.165, 10.304, 9.748], [6.198, 8.869, 13.996], [2.675, 5.5, 9.164], [3.611, 8.74, 12.435], [1.676, 4.771, 11.758], [9.16, 7.935, 12.89], [0.185, 3.85, 15.94], [2.054, 9.694, 21.658], [10.26, 6.318, 14.714], [7.028, 9.863, 18.218], [6.124, 9.369, 16.55], [9.052, 9.694, 21.656], [4.069, 9.648, 17.336], [0.798, 9.477, 17.925], [3.804, 9.368, 23.47], [5.283, 0.654, 18.145], [1.79, 5.798, 17.634], [2.494, 10.604, 18.579], [2.05, 1.721, 21.456], [0.136, 4.489, 17.769], [0.282, 5.657, 19.827], [5.188, 8.724, 18.893], [5.553, 4.442, 21.656], [8.563, 3.892, 17.984], [9.054, 4.446, 21.66], [5.742, 6.855, 19.254], [0.88, 8.128, 16.329], [3.803, 1.675, 23.41], [0.302, 6.927, 23.421], [3.805, 10.807, 21.94], [2.558, 8.26, 18.094], [7.304, 6.926, 23.416], [2.054, 4.446, 21.655], [0.079, 0.525, 19.616], [7.284, 0.846, 19.84], [8.306, 0.953, 17.565], [5.525, 2.162, 19.306], [0.306, 4.116, 23.47], [7.587, 8.276, 19.287], [5.553, 8.222, 23.046], [0.302, 10.809, 21.941], [1.244, 4.799, 14.58], [7.302, 4.116, 23.472], [0.175, 3.071, 19.269], [0.302, 9.37, 23.469], [9.051, 1.722, 21.46], [3.7, 2.561, 19.688], [1.976, 6.799, 19.361], [3.875, 6.068, 19.765], [0.659, 1.438, 14.178], [9.088, 1.837, 19.225], [9.085, 6.979, 19.339], [9.052, 8.222, 23.047], [9.054, 6.973, 21.462], [3.805, 6.926, 23.418], [5.553, 2.97, 23.046], [5.551, 1.721, 21.46], [0.303, 1.676, 23.413], [1.918, 1.9, 19.185], [7.301, 9.367, 23.471], [4.184, 7.813, 16.384], [5.551, 6.969, 21.463], [0.282, 8.179, 19.384], [9.053, 2.971, 23.046], [2.052, 8.223, 23.05], [9.562, 6.288, 17.502], [7.402, 5.777, 19.906], [0.304, 5.561, 21.947], [5.554, 9.692, 21.654], [3.804, 5.56, 21.945], [7.304, 1.675, 23.417], [9.458, 1.302, 13.188], [7.304, 5.558, 21.944], [2.052, 6.973, 21.465], [2.053, 2.971, 23.042], [7.304, 10.809, 21.943], [3.803, 4.117, 23.47], [9.574, 6.274, 13.039], [0.336, 4.952, 12.674], [2.522, 3.198, 14.755], [8.036, 5.346, 13.156], [2.444, 7.178, 16.491], [9.212, 10.663, 16.225], [9.189, 9.082, 17.107], [1.958, 2.73, 17.413], [3.7, 6.514, 13.767], [6.378, 6.243, 10.823], [9.666, 7.42, 16.058], [8.745, 0.151, 14.589], [6.094, 3.486, 18.031], [2.629, 6.054, 15.166], [6.126, 7.64, 15.414], [0.341, 0.64, 16.738], [6.455, 5.984, 17.497], [3.08, 0.382, 15.945], [7.908, 7.325, 15.564], [3.218, 8.246, 13.889], [1.825, 1.757, 15.67], [7.661, 5.264, 11.351]]}, "run_times": ["melt and quench of 2 cells with the learned potential PET-MAD, 64 runs (166 atoms): 2,433 to 7,485 s each on 4 vCPUs (AMD EPYC, Intel Xeon).", "r²SCAN relaxation, 128 runs (166 atoms): 93 to 1,123 s each on 16 vCPUs (AMD EPYC, Intel Xeon).", "HSE06 single point, 4 runs (166 atoms): 483 to 681 s each on 16 vCPUs (AMD EPYC)."]}